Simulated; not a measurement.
{"step": "Ir(EtCp)(cod)* + O* → Ir(EtCp)* + cyclo[CH(O)CH2CH2CHCHCH2CH2CH]*", "covered_by": "O*, 14 in the cell, or 7.7 a nm²", "abbreviations": {"EtCp": "ethylcyclopentadienyl, C7H9", "cod": "1,5-cyclooctadiene, C8H12"}, "face": "Ir(211)", "about": "Part of a network of reactions for the thermal atomic layer deposition of Ir on itself. The slab was cut from the crystal at rev-vdW-DF2's lattice (a = 3.859 Å), and is 8.5 Å thick, with its lowest 50% of atoms held. It has (111) terraces three atoms wide, between (100) steps. In rev-vdW-DF2's tests of this slab with Cl, CO and an adatom, a finer k-mesh than the energies' moved an energy of adsorption by up to 0.008 eV (0.4%), a wider cell (where the site was the same) by 0.009 eV (0.5%), and more held layers by 0.02 eV (1.2%), where the percentages are of those energies' mean size.", "method": "Plane-wave PAW DFT in our DFT code. rev-vdW-DF2 made the structures and vibrations, from starts that learned potentials proposed, and r²SCAN+rVV10, optB88-vdW and RPBE are single points on those structures. optB88-vdW is close kin to rev-vdW-DF2, so their agreement shows little. RPBE has no dispersion, so it binds large fragments too weakly, to the slab and to each other. A star marks what is adsorbed. Energies are electronic, with no zero-point energy unless they say so. PET-MAD ran with D3 dispersion. The slab is Ir120, with its lowest 60 atoms held, in a cell of 1.82 nm² by 30 Å, with a dipole correction. Its k-mesh is 2×2 shifted for structures and 2×2 shifted for energies, which are extrapolated from a Gaussian smearing of 0.2 eV. Each energy had a search for lower electronic states. rev-vdW-DF2's also tested for a magnet, and the other methods have spin only where it found one. In a bond or a structure the slab's atoms are marked (s) and the layer's (l), and z is from the slab's highest atom under the layer alone. Atoms count as bonded within 1.22 times the sum of their covalent radii plus 0.1 Å, and hollows of different stacking aren't told apart. Wavenumbers are with the slab held still, so by the reduced mass the stretch of a bond to one of its atoms is too low, by up to about half where that atom is much the lighter. The layer is held still too, so the stretch of a heavy atom's bond to one of its light atoms can be several times too low. The layer's copies are spectators, and whatever the equation names is added to them. Every structure has that same count, which stay whole on the slab but are arranged anew, and its energy is taken against the layer alone, as its own search arranged it, which needn't be the lowest way. What is added can squeeze the spectators into the rest of a small cell, which can cost more than on a wide face at this coverage. Only a metal atom that is added, bare or in a complex, may bond to spectators, and not if one of its ligands is their like. Any other bond to one counts as another species, and so as another step. Whether such a layer would form, or last at a process's temperature, isn't tested here. Each reactant and product is at its lowest found, in a cell of its own with the whole layer. But Ir(EtCp)(cod)* was sought by landing the free molecule, so a lower form may lie behind a barrier. A path may pass through such a form, and the values still count from the given one.", "the_layer_alone_in_rev-vdW-DF2": {"copies_by_their_bonds": {"O to 2 Ir": 10, "O to 3 Ir": 4}}, "search": "The learned potential PET-MAD began 64 scans, and refined the lowest. DFT tried 4 of its lowest paths, and a lower one may exist. Moves between sites, of the spectators too, are taken to be faster than the step.", "known_errors": ["Against 15 barriers of small molecules on Ru, Rh, Ir and NiAl, derived from measurements (three are those of functionals that match molecular beams, one of them RPBE), the mean absolute error was 0.41 eV (46% of the mean size) in rev-vdW-DF2, 0.50 (55%) in r²SCAN+rVV10, 0.35 (39%) in optB88-vdW and 0.16 (18%) in RPBE. On average rev-vdW-DF2 put the 7 from the gas 0.56 eV (77%) too low, the 5 splittings on the surface 0.29 eV (31%) too low and the 3 recombinations 0.28 eV (22%) too high. In rev-vdW-DF2, 29 differences between them of over 0.2 eV (0.87 on average) were 58% off, and 86% had the right sign. So rev-vdW-DF2 missed our pass mark (0.2 eV and 25%, with differences under 50% off and 85% right in sign). RPBE met it. Trends between faces are barely tested. No measured case had a halogen, a precursor or a large ligand, or was on Mo or a silicide.", "In all 26 whole reactions that were checked against tabulated enthalpies (of metal halides, carbonyls and RuO₄), all four methods put the way from the gaseous precursor to the film too far uphill, by a mean 1.6 to 1.9 eV a molecule (47% to 57% of the mean size). Their spread doesn't show this error, and how it's shared among the steps is unknown.", "That check is of clean faces. Among spectators only two values were checked, water's binding among O on Ru and CO's barrier to burning among O on Rh (with 0.44 of a layer, against the measured 0.5), and the mean absolute error was 0.18 eV (20% of the mean size) in rev-vdW-DF2, 0.33 (37%) in r²SCAN+rVV10, 0.18 (21%) in optB88-vdW and 0.27 (30%) in RPBE. These are too few for a pass.", "A lower arrangement may exist. A fragment that is no step's reactant has seldom had such a start.", "Of 161 random states and tops on covered faces, a search twice as long from another seed found one lower by over 0.1 eV for 29 (18%), by 1.12 eV at most, and only a higher one for 25. It found one for 1 of the 2 that had none.", "In 14 random cases with no spin in the narrower cells, VASP's r²SCAN+rVV10 gave the saddles' heights over their two ends within 0.008 eV of this program's on average (1.0% of their mean size), and 0.04 eV at worst."], "outcome": "On the lowest proposed path DFT couldn't converge this step's saddle, so the barrier is only an estimate, which may be too high or too low. The top is no stationary point: DFT relaxed it with its reacting coordinates held where PET-MAD's path was highest, and with springs on any other bond within the adsorbate that was about to part. Its distances from the slab were held too, as a first relaxation slid away from that point or was otherwise unsound. ", "in_rev-vdW-DF2": {"apart": {"Ir(EtCp)(cod)*": "C to 1 Ir", "O*": "O to 3 Ir"}, "at_the_top": {"bonds_to_the_slab_Å": {"O38–Ir(s)": [1.95, 1.95]}, "own_bonds_Å": {"C2–C6": 1.52, "Ir1–C9": 2.24, "C6–C9": 1.49, "Ir1–C10": 2.11, "C9–C10": 1.44, "Ir1–C12": 2.18, "C10–C12": 1.47, "Ir1–C14": 2.22, "C12–C14": 1.44, "Ir1–C16": 2.18, "C9–C16": 1.44, "C14–C16": 1.44, "Ir1–C18": 2.23, "Ir1–C20": 2.2, "C18–C20": 1.41, "C20–C22": 1.51, "C22–C25": 1.54, "C25–C28": 1.5, "C28–C30": 1.35, "C30–C32": 1.51, "C18–C35": 1.53, "C32–C35": 1.54}, "bader_charge_e": 0.19, "bader_charges_e": {"Ir1": 0.48, "C2": 0.04, "C6": 0.07, "C9": -0.03, "C10": -0.08, "C12": -0.1, "C14": -0.04, "C16": -0.07, "C18": -0.12, "C20": -0.15, "C22": 0.05, "C25": 0.05, "C28": -0.04, "C30": -0.05, "C32": 0.05, "C35": 0.05, "O38": -0.75}, "work_function_eV": {"the_layer_alone": 6.82, "with_it": 4.77}, "wavenumbers_cm-1": "115i 65i 11 21 36 48 53 60 65 82 94 115 129 137 169 189 219 236 249 267 303 309 327 351 377 386 431 454 476 481 506 549 603 609 635 658 712 720 749 757 767 805 808 822 833 856 859 876 881 895 932 964 967 972 976 978 996 1017 1033 1049 1052 1054 1083 1150 1165 1176 1179 1202 1212 1229 1243 1252 1279 1296 1308 1320 1324 1325 1334 1350 1362 1370 1385 1392 1402 1413 1430 1436 1451 1455 1456 1468 1614 2888 2902 2902 2932 2944 2944 2953 2955 2955 2984 3004 3005 3017 3028 3031 3053 3105 3125 3140 3149 3153", "to_the_nearest_spectators_Å": ["H11–O(l) 2.53", "O38–O(l) 2.66", "H7–O(l) 2.69"]}}, "notes": ["Ir(EtCp)(cod)* is bound differently on the clean face (Ir to 5 Ir; C to 1 Ir (×5)), so the two faces' values are of unlike states.", "Some of the clean face's values are from a cell of another width.", "The clean face's top is no saddle.", "Past the top further bonds part, to give Ir(EtCp)* + cyclo[C(O)CH2CH2CHCHCH2CH2CH]* + H*, so the path doesn't end at the equation's products.", "The two faces' tops are bound in unlike ways, so their difference includes a change of path."], "notes_on_the_results": {"doubts": ["Ir(EtCp)(cod)* on the clean face has a ring that lies on the slab, and holds its Ir by only one carbon, so it's well on the way to splitting."]}, "run_times": ["a search for a fragment's layers with the learned potential PET-MAD (158 atoms): 4,424 s on 16 vCPUs (AMD EPYC).", "anneals by molecular dynamics, and relaxations with a learned potential, and not DFT (134 atoms): 85 s on one shared H100.", "relaxations with a learned potential, and not DFT (134 atoms): 1 s on one shared H100.", "rev-vdW-DF2 relaxation of a slab in our DFT code, 4 runs (134 atoms): 183 to 268 s each on 16 vCPUs (AMD EPYC, Intel Xeon).", "rev-vdW-DF2 single point on a slab in our DFT code, with a search for lower electronic states, 3 runs (134 atoms): 190 to 1,810 s each on 16 vCPUs (AMD EPYC, Intel Xeon).", "a search for a fragment's poses with the learned potential PET-MAD (157 atoms): 911 s on 16 vCPUs (AMD EPYC).", "a search for a step's saddles with the learned potential PET-MAD, 2 runs (158 to 172 atoms): 8,578 to 11,333 s each on 16 vCPUs (AMD EPYC, Intel Xeon).", "a search for a fragment's poses among spectators with the learned potential PET-MAD (171 atoms): 854 s on 16 vCPUs (AMD EPYC).", "rev-vdW-DF2 search for a saddle and its ends in our DFT code, with the learned potential PET-MAD choosing the steps (172 atoms): 36,869 s on 16 vCPUs (Intel Xeon).", "r²SCAN+rVV10 single point on a slab in our DFT code, with a search for lower electronic states, 2 runs (134 to 172 atoms): 558 to 739 s each on 16 vCPUs (Intel Xeon).", "optB88-vdW single point on a slab in our DFT code, with a search for lower electronic states, 2 runs (134 to 172 atoms): 206 to 484 s each on 16 vCPUs (AMD EPYC, Intel Xeon).", "RPBE single point on a slab in our DFT code, with a search for lower electronic states, 2 runs (134 to 172 atoms): 120 to 455 s each on 16 vCPUs (Intel Xeon).", "rev-vdW-DF2 relaxation of a held top in our DFT code, with the learned potential PET-MAD choosing the steps (172 atoms): 698 s on 16 vCPUs (Intel Xeon).", "a run of our DFT code that needed more memory (172 atoms): 3,725 s on 16 vCPUs (Intel Xeon).", "rev-vdW-DF2 single point on a slab in our DFT code, with a search for lower electronic states (172 atoms): 628 s on 32 vCPUs (Intel Xeon).", "rev-vdW-DF2 force constants of an adsorbate by finite differences in our DFT code, 7 runs (172 atoms): 2,563 to 7,413 s each on 16 vCPUs (Intel Xeon)."]}